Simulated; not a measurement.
{"series": "Wurtzites with 1 Lu on cation sites, in a cell of 48 formula units, stress-free", "what_changes": "the host", "about": "These values are gathered from the members' own records, and the series may have further members that aren't given here. A pair of members is compared in the methods that have both. The methods disagree on it if two put it in opposite orders, each by more than any stated margin, and it's otherwise too close to tell if one is within that margin. Signs are counted likewise. A percentage is null where the mean size is within the margin. Agreement between methods doesn't show that they're right.", "quantities": [{"quantity": "the rock salt phase's energy over the wurtzite phase's, in meV per formula unit", "methods_and_checks": ["DFT, from structures that the learned potential PET-MAD proposed. Each semilocal functional has its own relaxations, and any other method is a single point on those of r²SCAN+rVV10. Rock salt's cations are always quasi-random. The nearest checks against measurements follow, for r²SCAN+rVV10. The dopant's share past which rock salt is lower than wurtzite, against where it first appears in films: 33% off on 4 values (mark 25%). This missed our marks. It's 49% against 35 to 40% in AlScN, 37% against 58% in ZnMgO, and 19% against 30% in AlCrN."], "members": [{"member": "Al0.75Sc0.25N", "r²SCAN+rVV10": 159.8, "r²SCAN": 204.8, "PBEsol": 77.8, "LDA": 57.1, "HSE06": 165.4}, {"member": "Al0.67Sc0.33N", "r²SCAN+rVV10": 102.5, "r²SCAN": 148.0, "PBEsol": 29.5, "LDA": 7.1, "HSE06": 112.4}, {"member": "Al0.83Sc0.17N", "r²SCAN+rVV10": 212.6, "r²SCAN": 256.7, "PBEsol": 125.4, "LDA": 107.4, "HSE06": 212.8}, {"member": "Ga0.75Sc0.25N", "r²SCAN+rVV10": 450.8, "r²SCAN": 507.1, "PBEsol": 425.6, "LDA": 421.7, "HSE06": 515.4}], "agreement": {"margin": 2.0, "all methods": {"on_each_member's_sign": {"agree": 4, "disagree": 0}, "on_each_pair's_order": {"agree": 6, "disagree": 0}}, "r²SCAN against r²SCAN+rVV10": {"on_each_member's_sign": {"agree": 4, "disagree": 0}, "on_each_pair's_order": {"agree": 6, "disagree": 0}, "mean_difference": 47.7, "mean_absolute_difference_as_percent_of_the_mean_size": 20.6, "mean_absolute_difference_in_changes_between_members_as_percent_of_their_mean_size": 3.4}, "PBEsol against r²SCAN+rVV10": {"on_each_member's_sign": {"agree": 4, "disagree": 0}, "on_each_pair's_order": {"agree": 6, "disagree": 0}, "mean_difference": -66.8, "mean_absolute_difference_as_percent_of_the_mean_size": 28.9, "mean_absolute_difference_in_changes_between_members_as_percent_of_their_mean_size": 17.8}, "LDA against r²SCAN+rVV10": {"on_each_member's_sign": {"agree": 4, "disagree": 0}, "on_each_pair's_order": {"agree": 6, "disagree": 0}, "mean_difference": -83.1, "mean_absolute_difference_as_percent_of_the_mean_size": 35.9, "mean_absolute_difference_in_changes_between_members_as_percent_of_their_mean_size": 21.5}, "HSE06 against r²SCAN+rVV10": {"on_each_member's_sign": {"agree": 4, "disagree": 0}, "on_each_pair's_order": {"agree": 6, "disagree": 0}, "mean_difference": 20.1, "mean_absolute_difference_as_percent_of_the_mean_size": 8.7, "mean_absolute_difference_in_changes_between_members_as_percent_of_their_mean_size": 18.0}}}, {"quantity": "the wurtzite phase's gap, in eV", "methods_and_checks": ["DFT, from structures that the learned potential PET-MAD proposed. Each semilocal functional has its own relaxations, and any other method is a single point on those of r²SCAN+rVV10. The gap counts a defect's level. The nearest checks against measurements follow. The HSE06 gap, against AlScN, AlBN, AlYN and ZnMgO films: 12% off on 13 values (mark 10%); the changes are 39% off; 7 of 8 go the right way. This missed our marks."], "members": [{"member": "Al0.75Sc0.25N", "r²SCAN+rVV10": 3.92, "r²SCAN": 3.95, "PBEsol": 3.43, "LDA": 3.4, "HSE06": 4.79}, {"member": "Al0.67Sc0.33N", "r²SCAN+rVV10": 3.74, "r²SCAN": 3.78, "PBEsol": 3.24, "LDA": 3.19, "HSE06": 4.59}, {"member": "Al0.83Sc0.17N", "r²SCAN+rVV10": 4.24, "r²SCAN": 4.26, "PBEsol": 3.73, "LDA": 3.73, "HSE06": 5.11}, {"member": "Ga0.75Sc0.25N", "r²SCAN+rVV10": 2.82, "r²SCAN": 2.82, "PBEsol": 2.38, "LDA": 2.58, "HSE06": 3.64}], "agreement": {"margin": 0.03, "all methods": {"on_each_member's_sign": {"agree": 4, "disagree": 0}, "on_each_pair's_order": {"agree": 6, "disagree": 0}}, "r²SCAN against r²SCAN+rVV10": {"on_each_member's_sign": {"agree": 4, "disagree": 0}, "on_each_pair's_order": {"agree": 6, "disagree": 0}, "mean_difference": 0.0225, "mean_absolute_difference_as_percent_of_the_mean_size": 0.6, "mean_absolute_difference_in_changes_between_members_as_percent_of_their_mean_size": 2.9}, "PBEsol against r²SCAN+rVV10": {"on_each_member's_sign": {"agree": 4, "disagree": 0}, "on_each_pair's_order": {"agree": 6, "disagree": 0}, "mean_difference": -0.485, "mean_absolute_difference_as_percent_of_the_mean_size": 13.2, "mean_absolute_difference_in_changes_between_members_as_percent_of_their_mean_size": 5.0}, "LDA against r²SCAN+rVV10": {"on_each_member's_sign": {"agree": 4, "disagree": 0}, "on_each_pair's_order": {"agree": 6, "disagree": 0}, "mean_difference": -0.455, "mean_absolute_difference_as_percent_of_the_mean_size": 12.4, "mean_absolute_difference_in_changes_between_members_as_percent_of_their_mean_size": 21.2}, "HSE06 against r²SCAN+rVV10": {"on_each_member's_sign": {"agree": 4, "disagree": 0}, "on_each_pair's_order": {"agree": 6, "disagree": 0}, "mean_difference": 0.853, "mean_absolute_difference_as_percent_of_the_mean_size": 23.2, "mean_absolute_difference_in_changes_between_members_as_percent_of_their_mean_size": 3.8}}}, {"quantity": "the barrier to uniform reversal by the layered hexagonal structure, in meV per formula unit", "methods_and_checks": ["DFT, from structures that the learned potential PET-MAD proposed. Each semilocal functional has its own relaxations, and any other method is a single point on those of r²SCAN+rVV10. A barrier is its top over the starting state, so it leaves out the larger climb from any lower structure on the way. Barriers have no measured values. The nearest checks against measurements follow, for r²SCAN+rVV10. The steepest slope of a uniform reversal's energy against its polarisation, in stress-free cells, against alloy films' coercive fields: 4.0 times as large on 9 values (mark 50%). This missed our marks. In clamped AlScN it's 6 times. Films switch by nuclei and moving walls. That slope's relative changes, against those of coercive fields: the changes are 39% off; 12 of 14 go the right way. This met our marks."], "members": [{"member": "Al0.75Sc0.25N", "r²SCAN+rVV10": 118.6, "r²SCAN": 128.0, "PBEsol": 86.4, "LDA": 80.9, "HSE06": 117.2}, {"member": "Al0.67Sc0.33N", "r²SCAN+rVV10": 80.2, "r²SCAN": 89.3, "PBEsol": 52.5, "LDA": 46.3, "HSE06": 79.7}, {"member": "Al0.83Sc0.17N", "r²SCAN+rVV10": 148.2, "r²SCAN": 157.6, "PBEsol": 114.4, "LDA": 109.9, "HSE06": 146.0}, {"member": "Ga0.75Sc0.25N", "r²SCAN+rVV10": 256.2, "r²SCAN": 267.0, "PBEsol": 236.3, "LDA": 239.4, "HSE06": 264.7}], "agreement": {"margin": 2.0, "all methods": {"on_each_member's_sign": {"agree": 4, "disagree": 0}, "on_each_pair's_order": {"agree": 6, "disagree": 0}}, "r²SCAN against r²SCAN+rVV10": {"on_each_member's_sign": {"agree": 4, "disagree": 0}, "on_each_pair's_order": {"agree": 6, "disagree": 0}, "mean_difference": 9.68, "mean_absolute_difference_as_percent_of_the_mean_size": 6.4, "mean_absolute_difference_in_changes_between_members_as_percent_of_their_mean_size": 0.9}, "PBEsol against r²SCAN+rVV10": {"on_each_member's_sign": {"agree": 4, "disagree": 0}, "on_each_pair's_order": {"agree": 6, "disagree": 0}, "mean_difference": -28.4, "mean_absolute_difference_as_percent_of_the_mean_size": 18.8, "mean_absolute_difference_in_changes_between_members_as_percent_of_their_mean_size": 8.3}, "LDA against r²SCAN+rVV10": {"on_each_member's_sign": {"agree": 4, "disagree": 0}, "on_each_pair's_order": {"agree": 6, "disagree": 0}, "mean_difference": -31.7, "mean_absolute_difference_as_percent_of_the_mean_size": 21.0, "mean_absolute_difference_in_changes_between_members_as_percent_of_their_mean_size": 12.2}, "HSE06 against r²SCAN+rVV10": {"on_each_member's_sign": {"agree": 4, "disagree": 0}, "on_each_pair's_order": {"agree": 6, "disagree": 0}, "mean_difference": 1.1, "mean_absolute_difference_as_percent_of_the_mean_size": 2.1, "mean_absolute_difference_in_changes_between_members_as_percent_of_their_mean_size": 5.9}}}, {"quantity": "the barrier on the lowest free path found, in meV per formula unit", "methods_and_checks": ["DFT, from structures that the learned potential PET-MAD proposed. Each semilocal functional has its own relaxations, and any other method is a single point on those of r²SCAN+rVV10. A barrier is its top over the starting state, so it leaves out the larger climb from any lower structure on the way. On a free path the rows of atoms needn't reverse in step, so its barrier depends on the cell's size. The main method is r²SCAN+rVV10. The other methods have only the saddle that is highest in the main one. Barriers have no measured values. The nearest checks against measurements follow, for r²SCAN+rVV10. The steepest slope of a uniform reversal's energy against its polarisation, in stress-free cells, against alloy films' coercive fields: 4.0 times as large on 9 values (mark 50%). This missed our marks. In clamped AlScN it's 6 times. Films switch by nuclei and moving walls. That slope's relative changes, against those of coercive fields: the changes are 39% off; 12 of 14 go the right way. This met our marks."], "members": [{"member": "Al0.75Sc0.25N", "r²SCAN+rVV10": 75.3, "r²SCAN": 72.4, "PBEsol": 71.5, "LDA": 74.5, "HSE06": 71.1}, {"member": "Al0.67Sc0.33N", "note": "Its own record lists a doubt. In LDA no saddle was found near the free path's top, so it has no value there.", "r²SCAN+rVV10": 64.8, "r²SCAN": 61.9, "HSE06": 60.2}, {"member": "Al0.83Sc0.17N", "r²SCAN+rVV10": 78.8, "r²SCAN": 75.9, "PBEsol": 75.0, "LDA": 77.8, "HSE06": 75.0}, {"member": "Ga0.75Sc0.25N", "r²SCAN+rVV10": 90.7, "r²SCAN": 86.8, "PBEsol": 84.7, "LDA": 89.3, "HSE06": 84.5}]}, {"quantity": "the polarisation that reverses by the layered hexagonal structure, in μC/cm²", "methods_and_checks": ["DFT, from structures that the learned potential PET-MAD proposed. Each semilocal functional has its own relaxations, and any other method is a single point on those of r²SCAN+rVV10. The nearest checks against measurements follow, for r²SCAN+rVV10. The polarisation, against the remanent one of AlScN, AlBN, AlYN, AlGdN, GaScN and ZnMgO films: 7% off on 15 values (mark 10%); the changes are 37% off; 6 of 6 go the right way. This met our marks."], "members": [{"member": "Al0.75Sc0.25N", "r²SCAN+rVV10": 116.1, "r²SCAN": 116.4, "PBEsol": 114.7, "LDA": 115.7}, {"member": "Al0.67Sc0.33N", "r²SCAN+rVV10": 108.8, "r²SCAN": 109.7, "PBEsol": 106.6, "LDA": 106.6}, {"member": "Al0.83Sc0.17N", "r²SCAN+rVV10": 122.8, "r²SCAN": 122.8, "PBEsol": 121.6, "LDA": 123.1}, {"member": "Ga0.75Sc0.25N", "r²SCAN+rVV10": 120.1, "r²SCAN": 120.0, "PBEsol": 120.3, "LDA": 122.4}], "agreement": {"margin": 0.3, "all methods": {"on_each_member's_sign": {"agree": 4, "disagree": 0}, "on_each_pair's_order": {"agree": 6, "disagree": 0}}, "r²SCAN against r²SCAN+rVV10": {"on_each_member's_sign": {"agree": 4, "disagree": 0}, "on_each_pair's_order": {"agree": 6, "disagree": 0}, "mean_difference": 0.275, "mean_absolute_difference_as_percent_of_the_mean_size": 0.3, "mean_absolute_difference_in_changes_between_members_as_percent_of_their_mean_size": 7.2}, "PBEsol against r²SCAN+rVV10": {"on_each_member's_sign": {"agree": 4, "disagree": 0}, "on_each_pair's_order": {"agree": 6, "disagree": 0}, "mean_difference": -1.15, "mean_absolute_difference_as_percent_of_the_mean_size": 1.1, "mean_absolute_difference_in_changes_between_members_as_percent_of_their_mean_size": 16.1}, "LDA against r²SCAN+rVV10": {"on_each_member's_sign": {"agree": 4, "disagree": 0}, "on_each_pair's_order": {"agree": 6, "disagree": 0}, "mean_difference": 0.0, "mean_absolute_difference_as_percent_of_the_mean_size": 1.1, "mean_absolute_difference_in_changes_between_members_as_percent_of_their_mean_size": 30.9}}}]}